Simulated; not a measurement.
{"formula": "CaYPt2Ga4", "space_group": "Amm2", "property": "Bader charges", "method": {"name": "r²SCAN, with Bader's analysis of the density", "program": "our DFT code", "known_error": "In our tests on over 100 crystals, our DFT code's and VASP's mean charges of an element differed by 0.01 e in the median, and by about 0.3 e at most, in perchlorates, where our DFT code's match a calculation with all the electrons."}, "notes": ["Sites are numbered by element in the order of the structure's list, and are given only where an element's atoms differ by 0.05 e or more.", "A Bader charge is not an oxidation state: in a salt it's usually smaller, and in an alloy it also counts how the atoms share the space.", "Our own script averages the atoms' charges, and gives any maximum of the density on a bond between two like atoms of a non-metal or metalloid to those atoms.", "Electrons between the atoms, as in an electride, count as an atom's unless the density has a maximum there.", "The values leave out spin–orbit coupling."], "structure": {"cell": {"a": 6.723, "b": 4.33, "c": 10.204}, "sites": [["Ca", "2a", 0, 0, 0], ["Y", "2b", 0.5, 0, 0.162], ["Pt", "2a", 0, 0, 0.2858], ["Pt", "2b", 0.5, 0, 0.8752], ["Ga", "4c", 0.1955, 0, 0.7161], ["Ga", "4c", 0.3051, 0, 0.4463]], "relaxed_in": "r²SCAN", "starting_structure": "a calculated one from the Open Quantum Materials Database"}, "values": {"mean_charges_e": {"Ca": 1.38, "Y": 1.73, "Pt": -1.61, "Ga": 0.03}, "charges_of_unlike_sites_e": {"Pt1": -1.55, "Pt2": -1.67}, "mean_basin_volumes_Å3": {"Ca": 12.9, "Y": 15.4, "Pt": 25.3, "Ga": 17.4}}, "ground_state": {"method": "r²SCAN", "program": "our DFT code", "energy_above_hull_meV_per_atom": 8, "magnetic_order": "none"}, "run_times": {"this_property": ["Our DFT code, r²SCAN single point with Bader charges (8 atoms, 600 k-points): 48 s on 4 vCPUs (AMD EPYC)."]}}